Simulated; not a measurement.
{"material": "amorphous Si₉₂B₈ oxide", "nominal_atomic_percent": {"B": 2.7, "O": 66.22, "Si": 31.08}, "how_its_cells_were_made": "The learned potential PET-MAD-S 1.6 cooled 6 melts of about 100 atoms (starting temperature 4400 to 4500 K) at 120 K/ps, with its pressure corrected to DFT's, to 45% of their starting temperature, and then to 300 K in a few ps. VASP, in r²SCAN+rVV10 without spin, then relaxed each glass's atoms and volume at 0 K. Springs kept the hot anions from pairing. So fast a quench leaves more disorder than a real glass has, and the composition may really crystallise or unmix.", "cell": "Number 5 of 5. One cell's values scatter about the glass's.", "atoms_in_the_cell": {"B": 2, "O": 67, "Si": 32}, "structure": {"method": "A learned potential's quench, last relaxed in r²SCAN+rVV10 by our DFT code.", "cubic_cell_side_angstrom": 11.247, "positions_angstrom": {"B": [[2.47, 9.9, 3.74], [11.08, 2.9, 4.9]], "O": [[2.93, 1.75, 3.29], [5.04, 3.12, 7.93], [2.65, 0.29, 1.01], [10.03, 2.66, 5.75], [2.16, 10.8, 7.66], [7.34, 5.83, 8.81], [5.04, 8.52, 4.29], [5.08, 7.36, 8.73], [3.15, 9.0, 0.23], [1.06, 2.34, 5.14], [7.45, 1.23, 3.59], [1.94, 4.06, 0.55], [11.18, 10.06, 8.61], [10.86, 3.71, 3.83], [10.06, 10.23, 6.3], [9.38, 1.35, 1.61], [0.57, 8.46, 11.17], [3.3, 6.58, 3.64], [8.16, 7.84, 2.0], [4.84, 9.2, 6.76], [2.96, 1.93, 8.97], [0.21, 4.9, 10.11], [2.53, 6.52, 10.87], [8.68, 3.56, 7.89], [1.27, 5.97, 7.98], [7.29, 6.8, 4.2], [3.0, 10.02, 5.0], [0.03, 3.6, 7.84], [7.24, 8.43, 9.59], [0.63, 1.6, 2.04], [6.27, 1.92, 5.87], [2.95, 8.99, 2.84], [0.8, 5.85, 2.93], [4.29, 5.15, 1.1], [1.32, 6.2, 5.39], [10.07, 1.2, 7.93], [1.12, 8.41, 6.82], [5.27, 1.89, 10.29], [9.91, 5.84, 8.27], [3.36, 7.0, 6.78], [3.6, 10.84, 9.78], [7.11, 11.05, 10.29], [1.53, 10.78, 3.31], [6.05, 6.5, 10.95], [2.56, 4.22, 4.1], [7.91, 10.45, 2.0], [5.36, 11.06, 4.7], [6.86, 1.47, 1.05], [2.11, 8.54, 9.13], [5.03, 7.52, 1.9], [10.33, 9.31, 1.86], [8.6, 10.33, 8.4], [8.09, 8.32, 6.24], [8.22, 5.65, 6.33], [4.51, 0.63, 7.4], [5.08, 10.89, 0.6], [9.06, 9.29, 4.06], [11.09, 2.42, 11.0], [11.13, 11.11, 0.16], [6.84, 5.56, 1.98], [9.28, 9.41, 10.76], [3.67, 2.49, 5.72], [3.82, 4.24, 9.98], [5.91, 6.81, 6.36], [10.64, 4.4, 1.29], [9.34, 5.71, 3.05], [7.7, 10.91, 5.69]], "Si": [[3.12, 5.03, 11.23], [0.06, 5.07, 8.53], [6.06, 0.72, 11.12], [4.79, 7.61, 7.17], [7.93, 6.44, 2.79], [6.46, 7.02, 9.51], [1.33, 9.46, 8.05], [8.49, 5.19, 7.86], [10.81, 1.28, 0.87], [10.68, 9.55, 0.3], [1.97, 0.79, 2.4], [7.92, 0.83, 2.09], [10.0, 10.83, 7.81], [5.55, 6.16, 1.18], [8.72, 9.67, 5.58], [3.58, 10.55, 0.12], [8.03, 9.81, 9.81], [2.08, 8.08, 10.69], [6.72, 0.68, 4.93], [2.56, 2.68, 4.57], [4.88, 2.07, 6.7], [0.37, 3.92, 0.11], [7.4, 6.92, 5.78], [4.59, 9.75, 5.25], [1.76, 6.91, 6.77], [10.0, 2.71, 7.37], [4.29, 2.83, 9.35], [10.72, 4.93, 2.8], [2.0, 5.71, 4.01], [4.09, 7.88, 3.15], [8.85, 9.22, 2.48], [3.27, 0.42, 8.44]]}}, "density": {"method": "The volume that VASP's r²SCAN+rVV10 gave after the learned potential's quench.", "known_error": "It was 4% from the measured density (root mean square) in 45 oxide glasses and dense films.", "g_per_cm3": 2.33}, "thermal_conductivity": {"method": "Calculated by the harmonic theory of Allen and Feldman, in r²SCAN+rVV10 without spin, by our plane-wave PAW DFT code. That relaxed the cell's atoms again at its volume, to 0.003 eV/Å, and found its force constants by perturbation theory, at 500 eV and Γ. They were interpolated to 4×4×4 wavevectors, with the long-ranged forces of the Born charges. A mode's diffusivity sums its couplings to the others by the heat flux, and we gave that sum's delta function a Gaussian's standard deviation of 1.5 meV, which is four spacings of the lower half of the modes. The modes have Bose–Einstein statistics, and the structure is frozen at every temperature. Anharmonicity, the long free paths of sound waves, any electrons' heat and a film's interfaces are left out.", "known_error": "It usually reads low, and it failed its check on films. For about 55 bulk oxide glasses at room temperature, it gave a median 0.8 of the measured value, and 0.65 to 1.1 for eight in ten. About a quarter of those were measured as diffusivities, which we multiplied by our own heat capacities. For 19 oxide and nitride films the median was 0.8 too, but that range was 0.5 to 1.6, and it predicted the changes between one laboratory's films no better than assuming none. In–Zn and In–Ga–Zn oxides read 0.45 to 0.75, and no oxide of Hf or Zr could be checked. Other temperatures are nearly unchecked, and the cold values can be much lower still, as Si₃N₄'s was at 100 K.", "at_300_k_w_per_m_k": 1.06, "along_x_y_and_z_at_300_k_w_per_m_k": [1.09, 1.04, 1.05], "by_temperature_w_per_m_k": {"100 K": 0.521, "150 K": 0.73, "200 K": 0.875, "250 K": 0.981, "300 K": 1.06, "400 K": 1.17, "500 K": 1.24, "600 K": 1.29}}, "dielectric_response": {"method": "Perturbation theory in r²SCAN+rVV10 by our DFT code, on a shifted 2×2×2 mesh, with the ions' part from the harmonic modes at Γ. One soft mode can dominate that part in a cell.", "known_error": "These weren't themselves checked against measurements. In 356 oxide cells both constants were a median 2% above those of a method in VASP, whose static constant erred by about 25% against measured oxides. That one was 1.6 to 1.8 times too high for five of nine films with much La or Zr, and only 0.4 to 0.6 of the four highest measured constants, those of Nb₂O₅, SrTa₂O₆, LaLuO₃ and a bismuth borate.", "electronic_dielectric_constant": 2.21, "static_dielectric_constant": 3.96, "mean_born_charges_e": {"B": 2.16, "O": -1.62, "Si": 3.26}}, "notes_on_the_results": {"remarks": ["One melt gave no relaxation. The relaxation stalled."]}, "run_times": ["r²SCAN+rVV10 relaxation, perturbation theory with a field and Allen–Feldman sums in our DFT code (101 atoms): 395 s on 16 vCPUs (AMD EPYC)."]}